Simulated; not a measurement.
{"formula": "In7AlAs8", "space_group": "F-43m", "property": "infrared spectrum", "method": {"name": "r²SCAN+rVV10, from the harmonic vibrations at Γ and the Born charges, with the response to a field in r²SCAN", "program": "dft", "known_error": "In our tests of r²SCAN on 200 measured infrared and Raman lines of 41 crystals, half of the frequencies were within 1.6% and nine in ten within 7%, soft ones worst, but no intensity was compared with a measurement."}, "notes": ["By symmetry, the optical modes are 3A1 + 3E, seen in Raman spectra alone; 8T2, seen in both Raman and infrared spectra; and 4T1, seen in neither.", "Only a few kinds of bond are examined in naming a mode's motion, so it may also stretch others.", "The lines are at their harmonic, transverse frequencies. Stability away from Γ wasn't calculated. Intensities are areas, averaged over directions and for a mole of the formula as it's written. A relative one has the largest as 100, and is null where symmetry forbids the line. Only the main shares of the kinetic energy are given."], "caution": "The crystal's structure or ground state is in some doubt; see the notes after the results.", "values": {"infrared_active_lines": 8, "strongest_line_cm-1": 219, "its_intensity_km_per_mol": 1312, "total_intensity_km_per_mol": 3652, "highest_polar_longitudinal_frequency_cm-1": 327, "lines": [{"frequency_cm-1": 42, "symmetry": "T1", "relative_intensity": null, "raman_active": false, "kinetic_energy": "In 64%, As 36%"}, {"frequency_cm-1": 43, "symmetry": "T2", "relative_intensity": 0, "raman_active": true, "kinetic_energy": "In 63%, As 36%"}, {"frequency_cm-1": 44, "symmetry": "E", "relative_intensity": null, "raman_active": true, "kinetic_energy": "In 66%, As 34%"}, {"frequency_cm-1": 52, "symmetry": "T1", "relative_intensity": null, "raman_active": false, "kinetic_energy": "In 69%, As 31%"}, {"frequency_cm-1": 67, "symmetry": "T2", "relative_intensity": 0, "raman_active": true, "kinetic_energy": "In 47%, As 43%"}, {"frequency_cm-1": 153, "symmetry": "A1", "relative_intensity": null, "raman_active": true, "kinetic_energy": "In 88%"}, {"frequency_cm-1": 163, "symmetry": "T2", "relative_intensity": 1, "raman_active": true, "kinetic_energy": "In 81%, As 18%"}, {"frequency_cm-1": 185, "symmetry": "T2", "relative_intensity": 13, "raman_active": true, "kinetic_energy": "In 65%, As 32%"}, {"frequency_cm-1": 199, "symmetry": "E", "relative_intensity": null, "raman_active": true, "kinetic_energy": "As 96%", "motion": "stretches In–As"}, {"frequency_cm-1": 201, "symmetry": "A1", "relative_intensity": null, "raman_active": true, "kinetic_energy": "As 99%"}, {"frequency_cm-1": 206, "symmetry": "T2", "relative_intensity": 59, "raman_active": true, "kinetic_energy": "As 75%, In 25%", "motion": "stretches In–As"}, {"frequency_cm-1": 212, "symmetry": "T1", "relative_intensity": null, "raman_active": false, "kinetic_energy": "As 66%, In 34%", "motion": "stretches In–As"}, {"frequency_cm-1": 212, "symmetry": "A1", "relative_intensity": null, "raman_active": true, "kinetic_energy": "As 89%", "motion": "stretches In–As"}, {"frequency_cm-1": 217, "symmetry": "E", "relative_intensity": null, "raman_active": true, "kinetic_energy": "As 69%, In 31%", "motion": "stretches In–As"}, {"frequency_cm-1": 219, "symmetry": "T2", "relative_intensity": 100, "raman_active": true, "kinetic_energy": "As 71%, In 29%", "motion": "stretches In–As"}, {"frequency_cm-1": 222, "symmetry": "T2", "relative_intensity": 34, "raman_active": true, "kinetic_energy": "As 66%, In 34%", "motion": "stretches In–As"}, {"frequency_cm-1": 223, "symmetry": "T1", "relative_intensity": null, "raman_active": false, "kinetic_energy": "As 67%, In 33%", "motion": "stretches In–As"}, {"frequency_cm-1": 322, "symmetry": "T2", "relative_intensity": 71, "raman_active": true, "kinetic_energy": "Al 82%, As 17%", "motion": "stretches Al–As"}]}, "structure": {"cell": {"a": 12.055}, "sites": [["In", "4a", 0, 0, 0], ["In", "24g", 0.0007, 0.25, 0.25], ["Al", "4b", 0.5, 0.5, 0.5], ["As", "16e", 0.3804, 0.3804, 0.3804], ["As", "16e", 0.875, 0.875, 0.875]], "relaxed_in": "r²SCAN+rVV10", "starting_structure": "an ordered model of a disordered alloy, made by putting other elements into a structure from the Materials Project or the Crystallography Open Database and relaxing it with the learned potential PET-OMat"}, "ground_state": {"method": "r²SCAN+rVV10", "program": "dft", "energy_above_hull_meV_per_atom": 8, "magnetic_order": "none"}, "notes_on_the_results": {"notes": ["The Born charges, as means over directions and each element's atoms, are 2.57 for In, 2.14 for Al and −2.51 for As. A flat surface's strongest phonon polariton, at which the permittivity is −1, lies at 234 cm⁻¹.", "The remaining notes are on the crystal's structure and ground state.", "In r²SCAN+rVV10, a gap as narrow as this crystal's is often half the real one, or less."]}, "run_times": {"this_property": ["r²SCAN+rVV10 finite-difference Γ-point phonons with their ground state (16 atoms, 5×5×5 k-mesh): 2.4 min on 16 vCPUs (AMD EPYC).", "r²SCAN DFPT permittivity and Born charges with their ground state (16 atoms, 5×5×5 k-mesh, further k-points of its own for the field's response): 87 s on 16 vCPUs (AMD EPYC).", "Together these used 61 vCPU-minutes."]}}